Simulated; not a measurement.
{"formula": "Cs2MnZr3O8", "space_group": "R3m", "property": "relaxed structure and formation energy", "method": {"name": "r²SCAN+U (U = 1.7 eV on Mn)", "program": "dft", "known_error": "On oxides and halides with a U in our tests, it missed measured formation enthalpies by 0.03 eV per atom and volumes by 1% on average. Its competing phases and elements may have used any of our builds. Put on one zero, their energies agreed within 0.13 meV per atom in nine of ten, but about one magnetic run in fifty ended in another state."}, "notes": ["A learned potential took the relaxation's first steps, and DFT finished it. No distortion of lower symmetry was looked for, except any that an order of spins or orbitals brings, so the crystal may be unstable against one.", "The hull is built from a list of measured and predicted phases of these elements, in the same method. Most of those were relaxed by a learned potential and then loosely by DFT, which in a few left the potential's cell as it was.", "The energies of the metals with a U, and of O₂, F₂ and Cl₂, each have a shift that is fitted to measured formation enthalpies.", "A label such as Cs1 counts that element's sites, in the structure's order.", "The formation energy is relative to bcc Cs, Mn's fitted energy, ω-Zr (not its usual form) and O₂'s fitted energy.", "Our list of phases has no other structure of this formula, so none was compared.", "Its gap is called direct or indirect in the zone of the magnetic cell, which is twice as large as the crystal's primitive cell and folds its bands.", "In our tests on oxides of divalent Mn or Ni, the gap in r²SCAN with a U was mostly too narrow, by up to 1.8 eV.", "r²SCAN+U can choose the wrong magnetic order, or give one to a crystal that really has none."], "structure": {"cell": {"a": 6.497, "c": 21.546}, "sites": [["Cs", "3a", 0, 0, 0], ["Cs", "3a", 0, 0, 0.3542], ["Mn", "3a", 0, 0, 0.5185], ["Zr", "9b", 0.1665, 0.8335, 0.8351], ["O", "3a", 0, 0, 0.2177], ["O", "3a", 0, 0, 0.7867], ["O", "9b", 0.1586, 0.8414, 0.1219], ["O", "9b", 0.1779, 0.8221, 0.5521]], "relaxed_in": "r²SCAN+U (U = 1.7 eV on Mn)", "before_relaxation": {"source": "a calculated one from the Alexandria database", "space_group": "R3m", "cell": {"a": 6.567, "c": 21.734}, "sites": [["Cs", "3a", 0, 0, 0], ["Cs", "3a", 0, 0, 0.355], ["Mn", "3a", 0, 0, 0.5183], ["Zr", "9b", 0.1664, 0.8336, 0.8357], ["O", "3a", 0, 0, 0.2187], ["O", "3a", 0, 0, 0.7868], ["O", "9b", 0.159, 0.841, 0.122], ["O", "9b", 0.1778, 0.8222, 0.553]]}}, "values": {"formation_energy_eV_per_atom": -3.06, "energy_above_hull_meV_per_atom": 42, "band_gap_eV": 3.18, "gap_is_direct": true, "least_direct_gap_eV": 3.18, "density_g_per_cm3": 4.57, "volume_Å3_per_atom": 18.76, "magnetic_order": "antiferromagnetic", "kind_of_order_is_decided_in_this_method": true, "net_moment_μB_per_formula_unit": 0.0, "dimensions_of_bonding": 3, "is_polar": true, "nearest_neighbours_Å": {"Zr–O": 2.09, "Mn–O": 2.13, "Cs–O": 2.93}, "neighbours": {"Cs1": "6 O (3 at 3.03 and 3 at 3.18 Å)", "Cs2": "4 O (3 at 2.93 and 1 at 2.94 Å) [CsO₄, with angles of 71 and 138°]", "Mn": "6 O (3 at 2.13 and 3 at 2.39 Å) [MnO₆ octahedron, uneven bonds, angles 79 to 109°]", "Zr": "6 O at 2.09 to 2.16 Å [ZrO₆ octahedron, angles 80 to 100°]", "O1": "3 Zr at 2.16 Å and 1 Cs at 2.94 Å", "O2": "3 Zr at 2.14 Å", "O3": "2 Zr at 2.09 Å (102° apart), 1 Mn at 2.39 Å and 2 Cs at 2.93 and 3.18 Å", "O4": "2 Zr at 2.11 Å, 1 Mn at 2.13 Å and 1 Cs at 3.03 Å"}, "shortest_distances_of_other_pairs_Å": {"Zr–Zr": 3.25, "Mn–Zr": 3.27, "Cs–Mn": 3.54, "Cs–Cs": 3.78}, "lowest_mixture_of_other_formulas": [{"formula": "ZrO2", "space_group": "P2_1/c", "share_of_atoms": 0.429, "formation_energy_eV_per_atom": -3.841, "structure_is_from": "the Materials Project"}, {"formula": "Cs2ZrO3", "space_group": "Cmcm", "share_of_atoms": 0.429, "formation_energy_eV_per_atom": -2.741, "structure_is_from": "the Materials Project"}, {"formula": "MnO", "space_group": "Fm-3m", "share_of_atoms": 0.143, "formation_energy_eV_per_atom": -1.97, "structure_is_from": "the Materials Project"}], "energy_above_that_mixture_meV_per_atom": 42}, "notes_on_the_results": {"notes": ["Through its 6 O, Mn shares edges with 6 Zr. Through its 6 O, Zr shares edges with 2 Mn and 4 Zr. That count leaves out Cs.", "Occupations of the d shells' natural orbitals, out of 1 for each spin, with U = 1.7 eV on Mn: Mn, majority 1.00 × 2, 0.99 × 3 and minority 0.09 × 2, 0.03 × 3."]}, "run_times": {"relaxation_and_ground_state": ["The learned potential PET-OMat, first guess at the structure, which DFT may not use (14 atoms): 15 s on 4 vCPUs (AMD EPYC).", "r²SCAN+U single point, 6 runs (spin-polarised): from 15 s (14 atoms, 25 k-points, light settings) to 41 s (28 atoms, 16 k-points, light settings) on 4 vCPUs (Intel Xeon), summing to 2.5 min.", "r²SCAN+U single point, 4 runs (spin-polarised): from 14 s (14 atoms, 200 k-points) to 96 s (28 atoms, 100 k-points) on 16 vCPUs (Intel Xeon), summing to 2.5 min.", "r²SCAN+U relaxation (14 atoms, 50 k-points, spin-polarised, 6 steps): 14 s on 16 vCPUs (Intel Xeon).", "r²SCAN+U single point with band energies, 2 runs (28 atoms, 100 k-points, spin-polarised): 91 s (bands at 23 k-points) and 2.8 min (bands at 56 k-points) on 16 vCPUs (Intel Xeon).", "Together these used 2.0 vCPU-hours."]}}